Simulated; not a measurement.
{"formula": "Cu2InAlSe4", "space_group": "I-42m", "property": "point defect", "of": {"defect": "Cu vacancy"}, "method": {"name": "HSE06 supercell at one k-point, with the atoms held where r²SCAN left them after a search in PBEsol, and corrected for its size", "program": "VASP 6.6.1, with our DFT code for the band gap and the permittivities, and pydefect 0.10.1 for the correction"}, "notes": ["A shallow level's depth isn't the hybrid's own, since the model takes its mass and permittivity from the study in r²SCAN.", "The remaining notes are on the crystal's structure and ground state.", "r²SCAN puts Cu's and Ag's filled d levels too high, so such a compound's gap is typically 0.6 to 1.1 eV too narrow, and can close."], "caution": "Some of these results are doubtful; see the notes after them.", "structure": {"cell": {"a": 5.694, "c": 11.354}, "sites": [["Cu", "4d", 0, 0.5, 0.25], ["In", "2a", 0, 0, 0], ["Al", "2b", 0, 0, 0.5], ["Se", "8i", 0.2341, 0.2341, 0.3673]], "relaxed_in": "r²SCAN", "starting_structure": "a calculated one from the Alexandria database"}, "values": {"host_band_gap_eV": 1.18, "stable_charges": [0, -1], "transition_levels": [{"charges": "0/-1", "above_valence_band_eV": 0.08, "below_conduction_band_eV": 1.1, "kind": "shallow acceptor"}]}, "ground_state": {"method": "r²SCAN", "program": "our DFT code", "energy_above_hull_meV_per_atom": 5, "magnetic_order": "none"}, "notes_on_the_results": {"notes": ["Charges from +1 to −1 were calculated, in a supercell of 48 atoms whose images lie 10.6 Å apart. There, at one mean-value k-point, away from Γ, VASP relaxed six defect structures with PBEsol, and then, with r²SCAN, the best at each charge that the defect held. A relaxation stops, often at its first step in the second functional, once it is predicted to gain under 4 meV more in the first or 8 meV in the second, and that gain is counted. One that runs out of steps may have up to 50 meV left. The size correction (after Kumagai and Oba) uses a static permittivity of 9.9 to 10.8 by axis, from our DFT code's perturbation theory with r²SCAN. That functional gives this crystal a direct gap of only 0.43 eV, so the permittivity is a rough one, from a coarse k-mesh that avoids the points of high symmetry.", "VASP then ran HSE06 on two of the defect's structures and on the perfect cell, with the atoms held. Those are the states that were stable in r²SCAN or might become so, and the hybrid hasn't tested any other charge. The valence-band top is the perfect cell's highest level, moved by r²SCAN's step from its k-point to the true top, and the gap of 1.2 eV is HSE06's by our DFT code.", "As the Fermi level rises through the gap, the defect's charge goes from 0 to −1. (0/−1) is shallow: no deeper state of its hole was found, and a hydrogen-like model with a calculated band mass of 0.65 free-electron masses binds it by roughly 0.08 eV. No positive state was found to be stable in the gap.", "Counting from the valence-band top, the study from r²SCAN's energies, in the same gap, has (0/−1) shallow, about 0.08 eV from the valence-band top by a hydrogen-like model.", "At a charge of −1, its 4 nearest Se (at first 2.42 Å away) move about 0.1 Å inwards.", "In HSE06 some of the charge is in a band at a charge of 0, so that state is left out.", "These further numbers aren't settled. A state at a charge of 0 isn't counted, since some of the charge is in a band. If it is counted, then by HSE06's own states, at 0 and −1, (0/−1) lies 0.17 eV above the valence-band top. The energy of so spread a hole depends on the cell. At its one k-point, the perfect crystal's highest filled level lies 0.09 eV below the valence-band top, and the hole gains up to 0.12 eV by exchange with itself.", "Another form of this crystal is 1 meV per atom lower, so this one may be unstable to a distortion that this supercell can't hold."], "on_the_method": {"known_error": "This sort of defect wasn't checked systematically, but donors' levels deeper than 0.1 eV were 0.3 eV from measured ones on average, and anion vacancies' 0.5 eV."}}, "run_times": {"this_property": ["Our DFT code, r²SCAN single point (8 atoms, 75 k-points): 9 s on 4 vCPUs (Intel Xeon).", "Our DFT code, HSE06 single point with band energies (8 atoms, 75 k-points, bands at 1 k-point): 45 s on 16 vCPUs (Intel Xeon).", "Our DFT code, r²SCAN single point with band energies (8 atoms, 5×5×5 k-mesh, bands at 4 k-points): 9 s on 4 vCPUs (Intel Xeon).", "Our DFT code, r²SCAN DFPT permittivity and Born charges with their ground state (8 atoms, 75 k-points): 17 min on 4 vCPUs (Intel Xeon).", "Our DFT code, r²SCAN DFPT Γ-point phonons with their ground state (8 atoms, 75 k-points): 16 min on 16 vCPUs (Intel Xeon).", "pydefect, finite-size charge corrections, 6 runs: 2 to 3 s each on 4 vCPUs, summing to 15 s.", "Its runs, timed or not, include those on the perfect crystal, and the semilocal search for the defect's structures."]}}